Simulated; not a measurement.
{"formula": "ErBiW2O9", "space_group": "Pnma", "property": "each d shell's own U and V, and the gap and moments with them", "method": {"name": "linear response for U and V, starting from the crystal as relaxed in r²SCAN", "program": "dft", "settings": {"element": "W"}, "run_in": "PBEsol+U+V", "as_run": ["The DFT code calculated U and V by linear response in PBEsol, without spin and with no atom moved, and repeated that until they were self-consistent."], "by_quantity": ["band gap: PBEsol with its own U and V"], "in_general": "U, the repulsion within a d shell, and V, that with the ligands' p shells, come from their occupations' response to shifted levels, self-consistently in PBEsol, on the ground state's structure and magnetic order. A U belongs to its functional and orbitals, here the 2+ ions'. Gaps missed measured ones by 0.7 eV on average. A 3d oxide's valence top can be falsely O p, as in LiCoO₂. The DFT code calculates the states, their responses and each U and V. Our own scripts take means, gaps and orbitals' shares from its outputs, and the middle of any V that it gives only as a range.", "caveats": ["U and V are calculated, but the orbitals on which they act were chosen here partly for giving gaps nearer to some measured ones, perhaps including this crystal's.", "Our PAW files hold the 4f electrons of Er in the core, as those of a trivalent ion, so its 4f moments and levels are left out unless a method treats that shell by name."]}, "notes": ["The DFT code calculated U and V by linear response in PBEsol, without spin and with no atom moved, and repeated that until they were self-consistent."], "values": {"mean_U_by_linear_response_in_eV": 3.8, "mean_V_to_the_ligands_by_linear_response_in_eV": 0.99, "band_gap_by_PBEsol+U+V_in_eV": 3.25, "largest_moment_of_an_atom_by_PBEsol+U+V_in_μB": 0, "d_share_of_the_valence-band_top_by_PBEsol+U+V_in_%": 0}, "structure": {"cell": {"a": 31.866, "b": 5.627, "c": 3.935}, "sites": [["Er", "4c", 0.1678, 0.25, 0.2371], ["Bi", "4c", 0.0277, 0.25, 0.7872], ["W", "4c", 0.2937, 0.25, 0.2957], ["W", "4c", 0.4199, 0.25, 0.7906], ["O", "4c", 0.2387, 0.25, 0.229], ["O", "4c", 0.2975, 0.25, 0.7482], ["O", "4c", 0.426, 0.25, 0.2453], ["O", "8d", 0.0292, 0.5213, 0.2383], ["O", "8d", 0.1141, 0.5012, 0.2366], ["O", "8d", 0.1788, 0.0283, 0.7326]], "relaxed_in": "r²SCAN", "starting_structure": "a calculated one from the Materials Project"}, "notes_on_the_results": {"notes": ["U: W1 3.60 and W2 4.00 eV. V: W–O 1.02 eV at 1.77 Å and 0.89 eV at 2.08 Å, with 0.86 to 1.14 eV at lengths between. The W–O bonds of 2.16 Å take the V of those of 1.79 Å, here and in the mean, since they join the same two atoms of the cell.", "Raising the d levels of one W atom drives electrons out of its shell at 0.412 per eV with the potential held, and at 0.167 once the other electrons have responded, on average over the W atoms. U is roughly the difference of those two rates' reciprocals.", "Occupations of the natural d orbitals, out of 1: W1, 3.60 electrons, 0.39 × 2, 0.37, 0.34, 0.31 of each spin; W2, 3.57 electrons, 0.39, 0.37, 0.35 × 2, 0.33 of each spin.", "Band gap: U and V give 3.25 eV, the same U alone gives 3.13 eV, and plain PBEsol gives 2.87 eV.", "Within 0.3 eV of the k-mesh's band edges, the valence band is 83% O p and 16% other orbitals, and the conduction band 44% W d, 15% O p and 41% other orbitals. Here d is counted on the 2+ ions' orbitals, and the other orbitals are all the rest, such as s bands and the other cations' empty shells."]}, "run_times": {"this_calculation": ["PBEsol+U+V self-consistent Hubbard parameters by DFPT with ground states and bands (52 atoms, 8 k-points, 8-point q-mesh): 42 min on 60 vCPUs (AMD EPYC)."]}}